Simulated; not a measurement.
{"material": "Si₀.₈₇₅Sn₀.₁₂₅/Ge on Si₀.₂₅Ge₀.₇₅(001)", "family": "junctions of silicon, germanium and tin", "design": {"substrate": "Si0.25Ge0.75", "face": "001", "first": "Si0.875Sn0.125", "second": "Ge"}, "junction": "Si₀.₈₇₅Sn₀.₁₂₅/Ge on Si₀.₂₅Ge₀.₇₅(001)", "substrate": "Si0.25Ge0.75", "face": "001", "method": "VASP. Each layer is strained to the substrate's lattice and relaxed in r²SCAN+rVV10. Its band edges are HSE06's, plus the shift that spin–orbit coupling gives the valence edge in r²SCAN. A superlattice of the two, relaxed in r²SCAN, lines them up. An alloy's conduction edge is the centre of its lowest unfolded valley. Its valence edge comes from the centre of its cell's three top levels, split again by the standard three-band formula, with its parents' calculated splitting under this strain and the cell's own strength of spin–orbit coupling.", "check_against_measurements": {"summary": "Against 19 measured junctions on (001), the barrier for holes missed by 0.10 eV on average, which passed narrowly. Most were measured by only one laboratory each, 17 have pure silicon as one side, and only three differ in tin, by up to 10%. The four barriers for electrons all join silicon to alloys with at most 35% germanium, so those in germanium-rich or tin alloys are unchecked, as are junctions of germanium with its tin alloys, the (110) face and the gaps.", "properties": {"barrier for holes": {"bar": "met", "least_change_taken_as_resolved": "0.2 eV"}, "barrier for electrons": {"bar": "missed, with only four measured junctions against the six needed, though those were 0.05 eV off on average", "least_change_taken_as_resolved": "0.2 eV"}}}, "limits": "The atoms are at rest and the interfaces abrupt. Each layer is taken as coherent and uniform, whether or not it could be grown so. This method's gaps are mostly too small, by up to about 0.3 eV in cubic III–V compounds, 0.5 in cubic II–VI ones and 0.9 in ZnO, so it can close a narrow gap that is really open. Against the centre of the top levels in cells of 256 atoms, in r²SCAN without spin–orbit coupling, an alloy's valence edge was mostly within 0.04 eV, but up to 0.12 too low in alloys of very unlike anions, whose highest, partly localised level lay up to 0.18 above it. The small cell also mixes the valleys, so the conduction edge can lie 0.3 eV above the cell's lowest level, and is then uncertain by about 0.1.", "definition": "A barrier is the step in energy that a carrier meets in passing from the first layer into the second, as the mean of the superlattice's two interfaces. For electrons it is the second layer's conduction edge less the first's, and for holes the first layer's valence edge less the second's.", "barriers_eV": {"HSE06": {"electrons": 0.443, "holes": -0.461}, "HSE06 with spin–orbit coupling": {"electrons": 0.443, "holes": -0.508}}, "alignment_as_calculated": "of type II, with electrons in the first layer and holes in the second, whose edges lie 0.26 eV apart", "first_layer": {"material": "Si0.875Sn0.125", "cell": "one special quasirandom structure of 32 atoms", "unstrained_a_by_Vegards_law_A": 5.569, "mean_strain_in_plane_percent": 0.48, "strain_along_growth_axis_percent": -0.49, "mean_tensile_stress_in_plane_GPa": 0.9, "mean_bond_lengths_A": {"Si–Si": 2.378, "Si–Sn": 2.54, "Sn–Sn": 2.696}, "band_gap_eV": {"HSE06": 0.817, "HSE06 with spin–orbit coupling": 0.768}, "HSE06_valleys_above_conduction_edge_eV": {"Δ": [0.15, 0.15, 0.0], "X": [0.2, 0.24, 0.06], "L": [0.84, 0.82, 0.84, 0.83], "Γ": [1.83]}, "splitting_of_top_two_valence_bands_from_its_parents_under_this_strain_eV": 0.044, "small_cells_own_highest_level_above_the_valence_edge_eV": 0.029, "structure_before_relaxing": {"cell_A": [[7.914, 0.0, 0.0], [0.0, 7.914, 0.0], [0.0, 0.0, 11.087]], "symbols": ["Si", "Si", "Si", "Si", "Si", "Si", "Si", "Si", "Si", "Si", "Si", "Si", "Si", "Si", "Si", "Si", "Si", "Si", "Si", "Sn", "Si", "Sn", "Si", "Sn", "Si", "Si", "Si", "Si", "Si", "Si", "Sn", "Si"], "positions_A": [[0.0, 0.0, 0.693], [1.978, 0.0, 2.079], [1.978, 1.978, 3.465], [0.0, 1.978, 4.851], [0.0, 0.0, 6.237], [1.978, 0.0, 7.623], [1.978, 1.978, 9.009], [0.0, 1.978, 10.395], [0.0, 3.957, 0.693], [1.978, 3.957, 2.079], [1.978, 5.935, 3.465], [0.0, 5.935, 4.851], [0.0, 3.957, 6.237], [1.978, 3.957, 7.623], [1.978, 5.935, 9.009], [0.0, 5.935, 10.395], [3.957, 0.0, 0.693], [5.935, 0.0, 2.079], [5.935, 1.978, 3.465], [3.957, 1.978, 4.851], [3.957, 0.0, 6.237], [5.935, 0.0, 7.623], [5.935, 1.978, 9.009], [3.957, 1.978, 10.395], [3.957, 3.957, 0.693], [5.935, 3.957, 2.079], [5.935, 5.935, 3.465], [3.957, 5.935, 4.851], [3.957, 3.957, 6.237], [5.935, 3.957, 7.623], [5.935, 5.935, 9.009], [3.957, 5.935, 10.395]]}, "structure_after_relaxing": {"cell_A": [[7.914, 0.0, 0.0], [0.0, 7.914, 0.0], [0.0, 0.0, 11.083]], "symbols": ["Si", "Si", "Si", "Si", "Si", "Si", "Si", "Si", "Si", "Si", "Si", "Si", "Si", "Si", "Si", "Si", "Si", "Si", "Si", "Sn", "Si", "Sn", "Si", "Sn", "Si", "Si", "Si", "Si", "Si", "Si", "Sn", "Si"], "positions_A": [[0.022, 0.002, 0.693], [1.942, -0.017, 2.106], [1.864, 1.993, 3.343], [0.04, 1.993, 4.788], [0.132, -0.009, 6.078], [1.927, -0.04, 7.615], [1.868, 1.977, 8.901], [0.03, 2.006, 10.402], [0.042, 3.968, 0.717], [1.943, 3.97, 2.105], [1.957, 5.911, 3.463], [0.021, 5.916, 4.814], [0.026, 3.964, 6.176], [1.944, 3.99, 7.622], [1.948, 5.931, 9.04], [0.132, 5.928, 10.516], [3.937, -0.086, 0.82], [5.974, -0.038, 2.079], [6.052, 1.975, 3.369], [3.924, 1.989, 4.799], [3.81, -0.115, 6.211], [5.968, 0.067, 7.519], [6.062, 2.105, 8.992], [3.943, 1.998, 10.405], [3.922, 4.049, 0.844], [5.975, 3.992, 2.082], [5.958, 5.934, 3.491], [3.934, 5.906, 4.829], [3.942, 4.047, 6.307], [5.979, 3.905, 7.522], [5.939, 5.834, 9.15], [3.809, 5.924, 10.531]]}}, "second_layer": {"material": "Ge", "cell": "four atoms", "unstrained_a_by_Vegards_law_A": 5.65, "mean_strain_in_plane_percent": -0.96, "strain_along_growth_axis_percent": 0.76, "mean_tensile_stress_in_plane_GPa": -1.5, "mean_bond_lengths_A": {"Ge–Ge": 2.437}, "band_gap_eV": {"HSE06": 0.8, "HSE06 with spin–orbit coupling": 0.704}, "HSE06_valleys_above_conduction_edge_eV": {"L": [0.0, 0.0, 0.0, 0.0], "Δ": [0.13, 0.13, 0.3], "Γ": [0.17], "X": [0.34, 0.34, 0.48]}, "r2SCAN_splitting_of_top_two_valence_bands_eV": 0.078, "structure_before_relaxing": {"cell_A": [[3.957, 0.0, 0.0], [0.0, 3.957, 0.0], [0.0, 0.0, 5.701]], "symbols": ["Ge", "Ge", "Ge", "Ge"], "positions_A": [[0.0, 0.0, 0.713], [1.978, 0.0, 2.138], [1.978, 1.978, 3.563], [0.0, 1.978, 4.989]]}, "structure_after_relaxing": {"cell_A": [[3.957, 0.0, 0.0], [0.0, 3.957, 0.0], [0.0, 0.0, 5.693]], "symbols": ["Ge", "Ge", "Ge", "Ge"], "positions_A": [[0.0, -0.0, 0.712], [1.978, 0.0, 2.135], [1.978, 1.978, 3.558], [-0.0, 1.978, 4.981]]}}, "superlattice_before_relaxing": {"cell_A": [[7.914, 0.0, 0.0], [0.0, 7.914, 0.0], [0.0, 0.0, 33.703]], "symbols": ["Si", "Si", "Si", "Si", "Si", "Si", "Si", "Si", "Si", "Si", "Si", "Si", "Si", "Si", "Si", "Si", "Si", "Si", "Si", "Sn", "Si", "Sn", "Si", "Sn", "Si", "Si", "Si", "Si", "Si", "Si", "Sn", "Si", "Si", "Si", "Si", "Si", "Si", "Si", "Si", "Si", "Si", "Si", "Si", "Sn", "Si", "Si", "Si", "Si", "Ge", "Ge", "Ge", "Ge", "Ge", "Ge", "Ge", "Ge", "Ge", "Ge", "Ge", "Ge", "Ge", "Ge", "Ge", "Ge", "Ge", "Ge", "Ge", "Ge", "Ge", "Ge", "Ge", "Ge", "Ge", "Ge", "Ge", "Ge", "Ge", "Ge", "Ge", "Ge", "Ge", "Ge", "Ge", "Ge", "Ge", "Ge", "Ge", "Ge", "Ge", "Ge", "Ge", "Ge", "Ge", "Ge", "Ge", "Ge"], "positions_A": [[0.022, 0.002, 0.693], [1.942, 7.897, 2.106], [1.864, 1.993, 3.343], [0.04, 1.993, 4.788], [0.132, 7.905, 6.078], [1.927, 7.874, 7.615], [1.868, 1.977, 8.901], [0.03, 2.006, 10.402], [0.042, 3.968, 0.717], [1.943, 3.97, 2.105], [1.957, 5.911, 3.463], [0.021, 5.916, 4.814], [0.026, 3.964, 6.176], [1.944, 3.99, 7.622], [1.948, 5.931, 9.04], [0.132, 5.928, 10.516], [3.937, 7.828, 0.82], [5.974, 7.876, 2.079], [6.052, 1.975, 3.369], [3.924, 1.989, 4.799], [3.81, 7.799, 6.211], [5.968, 0.067, 7.519], [6.062, 2.105, 8.992], [3.943, 1.998, 10.405], [3.922, 4.049, 0.844], [5.975, 3.992, 2.082], [5.958, 5.934, 3.491], [3.934, 5.906, 4.829], [3.942, 4.047, 6.307], [5.979, 3.905, 7.522], [5.939, 5.834, 9.15], [3.809, 5.924, 10.531], [0.022, 0.002, 11.776], [1.942, 7.897, 13.189], [1.864, 1.993, 14.426], [0.04, 1.993, 15.871], [0.042, 3.968, 11.8], [1.943, 3.97, 13.188], [1.957, 5.911, 14.547], [0.021, 5.916, 15.897], [3.937, 7.828, 11.903], [5.974, 7.876, 13.162], [6.052, 1.975, 14.452], [3.924, 1.989, 15.882], [3.922, 4.049, 11.927], [5.975, 3.992, 13.166], [5.958, 5.934, 14.574], [3.934, 5.906, 15.912], [0.0, 0.0, 17.336], [1.978, 0.0, 18.759], [1.978, 1.978, 20.183], [0.0, 1.978, 21.606], [0.0, 0.0, 23.029], [1.978, 0.0, 24.452], [1.978, 1.978, 25.876], [0.0, 1.978, 27.299], [0.0, 0.0, 28.722], [1.978, 0.0, 30.145], [1.978, 1.978, 31.568], [0.0, 1.978, 32.992], [0.0, 3.957, 17.336], [1.978, 3.957, 18.759], [1.978, 5.935, 20.183], [0.0, 5.935, 21.606], [0.0, 3.957, 23.029], [1.978, 3.957, 24.452], [1.978, 5.935, 25.876], [0.0, 5.935, 27.299], [0.0, 3.957, 28.722], [1.978, 3.957, 30.145], [1.978, 5.935, 31.568], [0.0, 5.935, 32.992], [3.957, 0.0, 17.336], [5.935, 0.0, 18.759], [5.935, 1.978, 20.183], [3.957, 1.978, 21.606], [3.957, 0.0, 23.029], [5.935, 0.0, 24.452], [5.935, 1.978, 25.876], [3.957, 1.978, 27.299], [3.957, 0.0, 28.722], [5.935, 0.0, 30.145], [5.935, 1.978, 31.568], [3.957, 1.978, 32.992], [3.957, 3.957, 17.336], [5.935, 3.957, 18.759], [5.935, 5.935, 20.183], [3.957, 5.935, 21.606], [3.957, 3.957, 23.029], [5.935, 3.957, 24.452], [5.935, 5.935, 25.876], [3.957, 5.935, 27.299], [3.957, 3.957, 28.722], [5.935, 3.957, 30.145], [5.935, 5.935, 31.568], [3.957, 5.935, 32.992]]}, "superlattice_after_relaxing": {"cell_A": [[7.914, 0.0, 0.0], [0.0, 7.914, 0.0], [0.0, 0.0, 33.703]], "symbols": ["Si", "Si", "Si", "Si", "Si", "Si", "Si", "Si", "Si", "Si", "Si", "Si", "Si", "Si", "Si", "Si", "Si", "Si", "Si", "Sn", "Si", "Sn", "Si", "Sn", "Si", "Si", "Si", "Si", "Si", "Si", "Sn", "Si", "Si", "Si", "Si", "Si", "Si", "Si", "Si", "Si", "Si", "Si", "Si", "Sn", "Si", "Si", "Si", "Si", "Ge", "Ge", "Ge", "Ge", "Ge", "Ge", "Ge", "Ge", "Ge", "Ge", "Ge", "Ge", "Ge", "Ge", "Ge", "Ge", "Ge", "Ge", "Ge", "Ge", "Ge", "Ge", "Ge", "Ge", "Ge", "Ge", "Ge", "Ge", "Ge", "Ge", "Ge", "Ge", "Ge", "Ge", "Ge", "Ge", "Ge", "Ge", "Ge", "Ge", "Ge", "Ge", "Ge", "Ge", "Ge", "Ge", "Ge", "Ge"], "positions_A": [[-0.005, -0.046, 0.725], [1.963, 7.876, 2.058], [1.861, 2.0, 3.268], [0.061, 1.994, 4.761], [0.143, 7.896, 6.039], [1.926, 7.871, 7.591], [1.865, 1.979, 8.874], [0.035, 2.013, 10.38], [-0.016, 3.988, 0.703], [1.962, 3.981, 2.002], [1.99, 5.895, 3.415], [0.03, 5.908, 4.757], [0.035, 3.967, 6.144], [1.943, 3.992, 7.6], [1.948, 5.931, 9.018], [0.14, 5.928, 10.5], [3.968, 7.907, 0.765], [5.959, 7.887, 2.091], [6.058, 1.971, 3.382], [3.905, 1.992, 4.766], [3.805, 7.803, 6.187], [5.974, 0.068, 7.489], [6.064, 2.109, 8.971], [3.937, 2.006, 10.384], [3.978, 3.951, 0.744], [5.958, 3.968, 2.086], [5.93, 5.927, 3.472], [3.931, 5.898, 4.822], [3.939, 4.04, 6.291], [5.984, 3.905, 7.496], [5.939, 5.833, 9.134], [3.8, 5.922, 10.516], [0.026, 0.01, 11.748], [1.935, 7.915, 13.176], [1.862, 1.972, 14.481], [-0.026, 1.978, 15.862], [0.057, 3.968, 11.792], [1.936, 3.969, 13.231], [1.945, 5.953, 14.559], [-0.01, 5.947, 15.9], [3.927, 7.833, 11.88], [5.974, 7.881, 13.117], [6.045, 1.982, 14.391], [3.977, 1.978, 15.884], [3.901, 4.051, 11.924], [5.975, 4.002, 13.125], [5.966, 5.943, 14.528], [3.962, 5.947, 15.863], [-0.017, 0.01, 17.271], [1.953, -0.018, 18.737], [1.981, 1.983, 20.147], [0.001, 1.982, 21.588], [0.001, 0.017, 23.049], [1.983, 0.005, 24.472], [1.983, 1.978, 25.905], [0.003, 1.976, 27.335], [0.006, -0.003, 28.767], [1.985, -0.001, 30.202], [1.98, 1.971, 31.647], [-0.006, 1.966, 33.083], [-0.013, 3.958, 17.26], [1.954, 3.982, 18.733], [1.942, 5.938, 20.192], [0.003, 5.936, 21.658], [0.002, 3.943, 23.05], [1.983, 3.951, 24.472], [1.98, 5.934, 25.899], [0.003, 5.931, 27.335], [0.004, 3.952, 28.772], [1.986, 3.947, 30.206], [1.994, 5.931, 31.627], [-0.012, 5.934, 33.013], [3.968, -0.12, 17.369], [5.956, -0.023, 18.762], [5.929, 1.984, 20.157], [3.953, 1.982, 21.593], [3.955, 0.002, 23.029], [5.931, 0.005, 24.47], [5.933, 1.978, 25.907], [3.956, 1.976, 27.333], [3.955, 0.001, 28.76], [5.933, 0.001, 30.184], [5.94, 1.966, 31.631], [3.969, 1.967, 33.079], [3.963, 4.087, 17.357], [5.956, 3.987, 18.751], [5.969, 5.936, 20.212], [3.952, 5.936, 21.594], [3.955, 3.958, 23.031], [5.931, 3.951, 24.47], [5.936, 5.934, 25.901], [3.957, 5.931, 27.335], [3.957, 3.948, 28.765], [5.933, 3.945, 30.195], [5.923, 5.936, 31.601], [3.973, 5.934, 33.075]]}, "run_times": ["r²SCAN+rVV10 relaxation of a strained layer in VASP, 2 runs (4 to 32 atoms): 183 to 1,511 s each on 16 vCPUs (AMD EPYC, Intel Xeon).", "r²SCAN and HSE06 levels of a strained layer in VASP, 2 runs (4 to 32 atoms): 183 to 1,026 s each on 16 vCPUs (AMD EPYC, Intel Xeon).", "r²SCAN levels of a strained layer, without and with spin–orbit coupling, in VASP, 2 runs (4 to 32 atoms): 90 to 593 s each on 16 vCPUs (AMD EPYC).", "r²SCAN relaxation of the superlattice in VASP (96 atoms): 1,034 s on 60 vCPUs (Intel Xeon)."]}